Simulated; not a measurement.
{"formula": "Co2B", "space_group": "I4/mcm", "property": "relaxed structure and ground state", "method": {"name": "rVV10", "program": "VASP 6.6.1", "in_general": "The crystal is relaxed with density functional theory in VASP, a plane-wave PAW code, using rVV10, a nonlocal van der Waals functional, with spin. DFT starts from a learned potential's guess (PET-MAD or PET-OMat) where that lies near the starting structure, and from the starting structure too where the guess goes far. A few collinear magnetic orders are tried wherever a moment survives, and the relaxation keeps the starting symmetry unless such an order lowers it. All this is at 0 K, for perfectly ordered crystals, without zero-point energy, spin–orbit coupling or a Hubbard U. VASP gives the energies, forces and stresses, and our own optimiser moves the atoms and the cell, with the stress corrected for the finite cutoff.", "caveats": ["This functional's exchange is a GGA's, which makes a magnetic insulator's gap far too narrow, or closes it. In our test rev-vdW-DF2 gave NiCl₂ 1.0 eV, where HSE06 gave 4.2."]}, "notes": ["This functional's exchange is a GGA's, which makes a magnetic insulator's gap far too narrow, or closes it. In our test rev-vdW-DF2 gave NiCl₂ 1.0 eV, where HSE06 gave 4.2."], "values": {"volume_Å3_per_atom": 8.79, "density_g_per_cm3": 8.1, "formation_energy_eV_per_atom": -0.197, "band_gap_eV": 0.0, "magnetic_order": "ferromagnetic", "net_spin_moment_μB_per_formula_unit": 1.99, "largest_atomic_spin_moment_μB": 1.04}, "structure": {"cell": {"a": 4.968, "c": 4.272}, "sites": [["Co", "8h", 0.1681, 0.6681, 0], ["B", "4a", 0, 0, 0.25]], "relaxed_in": "rVV10", "starting_structure": "a measured one from the Crystallography Open Database", "before_relaxation": {"space_group": "I4/mcm", "cell": {"a": 5.016, "c": 4.22}, "sites": [["Co", "8h", 0.1663, 0.6663, 0], ["B", "4a", 0, 0, 0.25]]}}, "measured": ["Measured at an unlisted temperature: a = 5.016 Å and c = 4.220 Å (Anisotropy in single-crystal refractory compounds, Proceedings of an international symposium 1, 3, 1968; COD 1511063). The relaxed volume is 0.7% smaller. In the measured cell, the relaxed fractional coordinates put every atom within 0.02 Å of its measured place."], "notes_on_the_results": {"notes": ["Relaxed Co₂B: space group I4/mcm, 6 atoms in the primitive cell, 8.79 Å³ per atom, 8.10 g/cm³", "Neighbours: Co has 4 B at 2.13 Å and 11 Co at 2.36 to 2.71 Å. B has 8 Co at 2.13 Å and 2 B at 2.14 Å.", "Formation energy: −0.197 eV per atom, from ferromagnetic hcp Co (space group P6_3/mmc) and α-rhombohedral B (space group R-3m).", "Magnetism: ferromagnetic, with a net moment of 1.99 μB per formula unit (μ₀M = 0.880 T). The moments within atomic spheres, whose radii are about 0.4 of each atom's shortest bond and so grow with it, are Co 1.04, B −0.05 μB.", "This is the lowest state found from ten collinear starts. On the structure relaxed from parallel spins, rougher runs with fewer k-points give the states these energies in meV per Co, by the share of Co–Co pairs that are opposed: parallel, 0; none at 2.36 Å, half at 2.43 Å and half at 2.61 Å, +37; none at 2.36 Å, half at 2.43 Å and none at 2.61 Å (0.8 μB on Co), +43; none at 2.36 Å, none at 2.43 Å and all at 2.61 Å (0.7 μB on Co), +51; all at 2.36 Å, none at 2.43 Å and half at 2.61 Å (0.7 μB on Co), +63. With each relaxed and with the full k-points, the best other state lies 29 meV per Co higher. The list leaves out further states, from +63 up.", "Band gap (rVV10): none, so it is a metal. The density of states at the Fermi level, averaged over about 0.1 eV, is 1.01 per eV per atom. Its spin polarisation is 47%, in favour of the minority spin."]}, "run_times": {"this_calculation": ["VASP, rVV10 single point, 13 runs: from 31 s (6 atoms, 8×8×8 k-mesh, light settings) to 48 min (12 atoms, 256 k-points, spin-polarised, light settings) on 16 vCPUs, summing to 73 min.", "VASP, rVV10 single point (24 atoms, 128 k-points, spin-polarised, light settings): 3.3 min on 32 vCPUs (AMD EPYC).", "The learned potential PET-OMat, finite-difference Hessian to precondition DFT's relaxation, 4 runs: from 9 s (6 atoms) to 9 s (12 atoms) on 4 vCPUs (AMD EPYC), summing to 36 s.", "VASP, rVV10 relaxation, 5 runs (spin-polarised): from 1.8 min (6 atoms, 7×7×7 k-mesh, 3 steps) to 10 min (12 atoms, 180 k-points, 4 steps) on 16 vCPUs, summing to 33 min.", "VASP, rVV10 single point with band energies (6 atoms, 864 k-points, bands at 216 k-points, spin-polarised): 2.4 min on 16 vCPUs (AMD EPYC).", "Together these used 31 vCPU-hours."]}}